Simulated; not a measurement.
{"formula": "BaAgAuGeSe4", "space_group": "C2", "property": "lattice thermal conductivity", "of": {"temperature_K": 300}, "method": {"name": "the phonons' Boltzmann equation with three-phonon, four-phonon and isotope scattering, and wave-like tunnelling between branches, on forces from r²SCAN+rVV10", "program": "The DFT code, phono3py 4.13 and FourPhonon 1.3, with our own scripts for the force constants", "known_error": "In our test of r²SCAN near 300 K on 7 crystals with such strongly damped phonons, it was typically a factor of 1.4 from the measured value, and mostly too low."}, "notes": ["Ag and Au are ordered here on sites with like surroundings, over which a real sample may mix them at random. The conductivity is the ordered model's. Scattering by disorder is left out, so the disordered alloy's may be several times lower, above all where it mixes unlike masses.", "The conductivity is a mean over directions, for the perfect lattice as it is at 0 K, whether or not that survives to this temperature.", "The force constants were fitted to the forces in 178 randomly displaced supercells, with Born charges found by perturbation theory with r²SCAN.", "The strongest bonds set the cubic forces' share, which says little of a loosely held atom.", "The carriers' medians are weighted by the heat that each mode carries, and that of the free path needn't be the product of the other two. These medians follow whichever modes still carry the heat, so more scattering can raise them.", "The carriers' speed along a direction is only its part that way, and the figures that name no direction are of the mean.", "Branches are counted from the lowest at each wavevector.", "The phonons' mesh has 1,386 wavevectors, and a listed mode's share of the heat is that of all its equivalent wavevectors together. The modes nearest Γ also stand for the longer waves that the mesh misses, so their shares, and those of the lowest frequencies, depend on the mesh. The four-phonon rates are sampled at random, so the lifetime and share of a mode that is scattered mostly that way can be far off.", "Tunnelling between branches is in the conductivity, and is left out of the shares of the heat and of the medians.", "An element's sites are numbered in the order in which the structure lists them.", "Wavevectors q are in the reciprocal axes of the conventional cell.", "The values leave out spin–orbit coupling.", "The remaining notes are on the crystal's structure and ground state.", "r²SCAN+rVV10 puts Cu's and Ag's filled d levels too high, so such a compound's gap is typically 0.6 to 1.1 eV too narrow, and can close."], "caution": "Some of these results are doubtful; see the notes after them.", "values": {"conductivity_W_per_m_K": 0.66, "conductivity_by_axis_W_per_m_K": {"a": 0.68, "b": 0.64, "c": 0.93}, "principal_conductivities_W_per_m_K": [0.41, 0.64, 0.93], "isotopically_pure_conductivity_W_per_m_K": 0.67, "conductivity_in_100_nm_grains_W_per_m_K": 0.55, "conductivity_by_axis_within_one_100_nm_grain_W_per_m_K": {"a": 0.59, "b": 0.49, "c": 0.79}, "frequency_below_which_heat_is_carried_in_100_nm_grains_cm-1": {"50%": 29, "90%": 80}, "percent_of_heat_by_the_lowest_three_branches_in_100_nm_grains": 59, "lattice_thermal_diffusivity_mm2_per_s": 0.45, "isochoric_heat_capacity_MJ_per_m3_K": 1.48, "heat_carriers": {"median_free_path_nm": 10, "median_speed_km_per_s": 1.3, "median_lifetime_ps": 7.6, "percent_of_heat_capacity_that_carries_half_the_heat": 1.1}, "heat_carriers_along_the_best_direction": {"median_speed_km_per_s": 1.0, "median_lifetime_ps": 6.1, "percent_of_heat_capacity_that_carries_half_the_heat": 0.86}, "heat_carriers_along_the_worst_direction": {"median_speed_km_per_s": 0.82, "median_lifetime_ps": 6.2, "percent_of_heat_capacity_that_carries_half_the_heat": 0.72}, "frequency_below_which_heat_is_carried_cm-1": {"50%": 24, "90%": 72}, "percent_of_heat_by_frequency_cm-1": {"0 to 20": 39, "20 to 40": 29, "40 to 60": 17, "60 to 80": 7, "80 to 100": 2, "100 to 120": 3, "over 120": 3}, "percent_of_heat_by_branch": {"1": 20, "2": 32, "3": 16, "4": 3, "5": 6, "6": 6, "7 to 24": 19}, "modes_that_carry_the_most_heat": [{"branch": 2, "at": "q = (0, 1/9, 0)", "equivalent_wavevectors": 2, "frequency_cm-1": 7, "speed_km_per_s": 1.5, "lifetime_ps": 250, "percent_of_heat": 4.7}, {"branch": 2, "at": "q = (1/7, 1/9, −1/11)", "equivalent_wavevectors": 4, "frequency_cm-1": 11, "speed_km_per_s": 1.6, "lifetime_ps": 51, "percent_of_heat": 2.0}, {"branch": 3, "at": "q = (1/7, 1/9, −1/11)", "equivalent_wavevectors": 4, "frequency_cm-1": 21, "speed_km_per_s": 3.2, "lifetime_ps": 12, "percent_of_heat": 1.9}, {"branch": 3, "at": "q = (1/7, 0, −1/11)", "equivalent_wavevectors": 2, "frequency_cm-1": 19, "speed_km_per_s": 3.6, "lifetime_ps": 15, "percent_of_heat": 1.7}, {"branch": 3, "at": "q = (0, 1/9, 0)", "equivalent_wavevectors": 2, "frequency_cm-1": 12, "speed_km_per_s": 2.5, "lifetime_ps": 35, "percent_of_heat": 1.7}, {"branch": 3, "at": "q = (0, 0, 1/11)", "equivalent_wavevectors": 2, "frequency_cm-1": 19, "speed_km_per_s": 3.2, "lifetime_ps": 16, "percent_of_heat": 1.7}, {"branch": 3, "at": "q = (0, 1/9, 1/11)", "equivalent_wavevectors": 4, "frequency_cm-1": 21, "speed_km_per_s": 3.0, "lifetime_ps": 12, "percent_of_heat": 1.6}, {"branch": 2, "at": "q = (0, 0, 1/11)", "equivalent_wavevectors": 2, "frequency_cm-1": 8, "speed_km_per_s": 1.5, "lifetime_ps": 68, "percent_of_heat": 1.5}], "heat_capacity_weighted_anharmonic_linewidth_percent_of_frequency": 5.3, "that_linewidth_without_four_phonon_scattering_percent": 2.6, "cubic_forces_at_classical_thermal_displacements_percent_of_harmonic": 22, "four_phonon_percent_of_heat_carrying_phonons_scattering": 25, "tunnelling_percent_of_conductivity": 17}, "structure": {"cell": {"a": 9.983, "b": 8.336, "c": 6.89, "beta": 131.18}, "sites": [["Ag", "2a", 0, 0, 0], ["Ba", "2b", 0, 0.6793, 0.5], ["Au", "2a", 0, 0.3456, 0], ["Ge", "2b", 0, 0.175, 0.5], ["Se", "4c", 0.1827, 0.3394, 0.8778], ["Se", "4c", 0.1869, 0.0111, 0.4899]], "relaxed_in": "r²SCAN+rVV10", "starting_structure": "a calculated one from the Open Quantum Materials Database"}, "ground_state": {"method": "r²SCAN+rVV10", "program": "dft", "energy_above_hull_meV_per_atom": 9, "magnetic_order": "none"}, "notes_on_the_results": {"notes": ["The direction of the lowest principal value lies 4° from the normal to b and c.", "The conductivity would be 36% higher without four-phonon scattering, and unchanged in the relaxation-time approximation.", "Our own correction for the longest sound waves, which phono3py's mesh samples poorly, gives 10% of the conductivity.", "The grains' walls are taken to scatter every phonon. The conductivity in grains includes 0.11 W/(m K) of tunnelling, which was calculated again with the walls' scattering added to the modes' widths. The values by axis within one grain include tunnelling.", "Tunnelling isn't calculated again for the mean values without four-phonon scattering and with one isotope of each element, but is held at 0.11 W/(m K).", "By the fitted force constants, the lowest optical mode at Γ is 31 cm⁻¹, with 38% of its kinetic energy on Ba, 34% on Se (25% on Se2) and 20% on Au; and the lowest mode of the waves that double the cell, at q = (1, 0, 1/2), is 21 cm⁻¹, with 42% of its kinetic energy on Se (25% on Se1 and 17% on Se2), 37% on Au and 14% on Ag. Under 40 cm⁻¹ the fit can be off by tens of cm⁻¹, and can hide a weak instability. A mode can be low because its atoms are heavy, so these shares needn't show which atom is held most loosely.", "At 300 K its phonons are strongly damped. Heat then also shifts their frequencies, which is left out, and can change the value by a third or more.", "A separate calculation of its harmonic spectrum, by frozen waves, found no imaginary mode at its own wavevectors."]}, "run_times": {"this_property": ["Drawing of randomly displaced supercells: 1 s on 4 vCPUs (AMD EPYC).", "r²SCAN+rVV10 single point, 182 runs: from 11 s (24 atoms, 32 k-points) to 55 s (24 atoms, 108 k-points) on 16 vCPUs, summing to 79 min.", "r²SCAN DFPT permittivity and Born charges with their ground state (8 atoms, 180 k-points, further k-points of its own for the field's response): 2.4 min on 16 vCPUs (AMD EPYC).", "phono3py and FourPhonon, phonon Boltzmann transport with three-phonon scattering and randomly sampled four-phonon processes, after a fit of force constants to given forces (8 atoms, 1,386 three-phonon q-points): 5.6 min on 16 vCPUs (AMD EPYC).", "Together these used 23 vCPU-hours."]}}